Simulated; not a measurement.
{"formula": "MgPd14Au", "space_group": "Amm2", "property": "Mössbauer parameters", "of": {"nucleus": "197Au"}, "method": {"name": "r²SCAN", "program": "dft", "known_error": "Those of linear gold(I) were 11 to 38% too small, and those of square-planar gold(III) up to 1.9 mm/s off, most of all where the measured one is near zero. These runs use the DFT code's usual PAW data, as the ground state did."}, "notes": ["The hyperfine field rests on the calculated magnetic order, leaves out its orbital and dipolar parts, which can be as large, and isn't given as a value. It has hardly been tested at this nucleus, and may be several times off.", "Spin–orbit coupling is left out, which can move the gradients at and beside Au. In our tests it moved some heavy elements' by next to nothing, and Bi's in Bi₂Se₃ by over half.", "The gradients are those of the magnetic state, whose order, uneven filling of the orbitals or slight distortion can give a site a gradient or an asymmetry that the structure's symmetry forbids."], "caution": "The crystal's structure or ground state is in some doubt; see the notes after the results.", "structure": {"cell": {"a": 9.137, "b": 5.538, "c": 9.592}, "sites": [["Mg", "2a", 0, 0, 0], ["Pd", "2b", 0.5, 0, 0.1678], ["Pd", "2b", 0.5, 0, 0.6676], ["Pd", "4c", 0.2494, 0, 0.8341], ["Pd", "4c", 0.251, 0, 0.333], ["Pd", "4d", 0, 0.2494, 0.2497], ["Pd", "4e", 0.5, 0.2497, 0.9175], ["Pd", "8f", 0.2507, 0.2485, 0.0838], ["Au", "2a", 0, 0, 0.4995]], "relaxed_in": "r²SCAN", "starting_structure": "a calculated one from the Alexandria database"}, "values": {"sites": {"Au": {"isomer_shift_mm_per_s": null, "quadrupole_splitting_mm_per_s": 1.34, "Vzz_1e21_V_per_m2": 12.5, "asymmetry": 0.24, "Vzz_axis": "along b (towards a neighbouring Mg)", "contact_hyperfine_field_T": null}}}, "ground_state": {"method": "r²SCAN", "program": "dft", "energy_above_hull_meV_per_atom": 19, "magnetic_order": "ferromagnetic", "kind_of_order_is_decided_in_this_method": false}, "notes_on_the_results": {"notes": ["The parameters are for atoms at rest. Velocities are for the γ ray of 77.3 keV. The splitting has the sign of eQVzz, for the ground level's tabulated quadrupole moment Q of +547 mb (Stone, IAEA, INDC(NDS)-0833, 2021).", "At Au the isomer shift comes out as +1.78 mm/s.", "At Au the calculation gives a contact hyperfine field of −5.7 T, counted as positive along the crystal's net spin moment.", "By Löwdin's projections in the DFT code, Au's d orbitals hold 9.73 electrons, and dxy + dx²−y² − (dxz + dyz)/2 − dz² is −0.02, with z along the axis of Vzz. These counts move charge from anions to cations, so they compare only between sites with like neighbours, and to about 0.03 electron. A positive imbalance makes Vzz more positive, but uneven p orbitals, which aren't counted, often outweigh it.", "The isomer shift is against a source in Pt, from the density at the nucleus by a straight line that is fitted to the measured shifts of 12 sites. It misses those by nearly a fifth of their range, so the shift isn't given as a value.", "The remaining notes are on the crystal's structure and ground state.", "The magnetic order is undecided, since the lowest states are too close to rank with confidence. DFT often gives a metal weak moments that the real one lacks, so this one's may not be real."]}, "run_times": {"this_property": ["r²SCAN single point with electric field gradients (16 atoms, 768 k-points, spin-polarised): 4.5 min on 16 vCPUs (Intel Xeon).", "r²SCAN single point with electric field gradients on a coarser k-mesh as a check (16 atoms, 384 k-points, spin-polarised): 2.7 min on 16 vCPUs (Intel Xeon).", "r²SCAN single point (16 atoms, 960 k-points, spin-polarised): 7.3 min on 16 vCPUs (Intel Xeon).", "Together these used 3.9 vCPU-hours."]}}